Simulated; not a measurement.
{"formula": "IrSe2", "space_group": "Pnma", "property": "the band gap in LAK, TASK, mTASK or HLE17, semilocal stand-ins for a hybrid", "method": {"name": "a meta-GGA made for gaps, starting from the crystal as relaxed in r²SCAN", "program": "VASP 6.6.1", "settings": {"functional": "LAK"}, "run_in": "LAK", "in_general": "Each meta-GGA is self-consistent on the ground state's structure and magnetic order, without spin–orbit coupling. Against measured gaps, our mean signed errors for s–p semiconductors and for insulators over 4.5 eV were: TASK +0.1 and −0.5 eV, mTASK +0.4 and +0.5, LAK −0.2 and −2.4, HLE17 −0.3 and −1.7, and r²SCAN −0.6 and −2.5. All were low for oxides with empty d shells, and TASK averaged −0.7 in oxides and fluorides. VASP gives the levels, and our own scripts find the band edges. Any check in GPAW calls Libxc through a wrapper of our own for LAK and HLE17, and makes some of its PAW files afresh."}, "structure": {"cell": {"a": 21.147, "b": 3.762, "c": 5.98}, "sites": [["Ir", "4c", 0.0764, 0.25, 0.0692], ["Ir", "4c", 0.3048, 0.25, 0.057], ["Se", "4c", 0.1223, 0.25, 0.4501], ["Se", "4c", 0.2617, 0.25, 0.6814], ["Se", "4c", 0.3614, 0.25, 0.4264], ["Se", "4c", 0.491, 0.25, 0.7236]], "relaxed_in": "r²SCAN", "starting_structure": "a measured one from the Crystallography Open Database"}, "values": {"band_gap_in_LAK_in_eV": 0.39, "excess_of_the_least_direct_gap_over_the_band_gap_in_LAK_in_eV": 0.36}, "notes_on_the_results": {"notes": ["Band gap in LAK, by VASP, on the structure that r²SCAN gave: 0.39 eV, indirect, from a point near k = (0, 0.14, 0.04) to the zone-boundary point k = (0, 0.5, 0.5). The least direct gap is 0.75 eV, at a point near k = (0, 0, 0.1). Here k is in the reciprocal axes of the conventional cell.", "Band gap in r²SCAN itself, by our DFT code in the ground state: 0.24 eV, indirect, from a point near k = (0, 0.15, 0.05) to the zone-boundary point k = (0, 0.5, 0.5)."]}, "run_times": {"this_calculation": ["VASP, LAK ground state and band-edge search (24 atoms, 40 k-points): 26 min on 16 vCPUs (AMD EPYC)."]}}